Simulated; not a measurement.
{"formula": "TmOI", "space_group": "P4/nmm", "property": "refractive index and optical absorption", "method": {"name": "r²SCAN+rVV10 by independent particles, moved to HSE06's gap, without excitons, local fields, phonons or spin–orbit coupling", "program": "our DFT code"}, "notes": ["Local fields would lower the index and the absorption most for light polarised perpendicular to its layers. In our tests on four layered semiconductors, that index less the one within the layers was 0.2 to 0.6 too high, so a large birefringence may be half the real one, and a small one many times too small or of the wrong sign. If p, d or f levels of I form a band edge, spin–orbit coupling mixes them, which can brighten a weak or forbidden transition, though not one that parity forbids, and can shrink the spread between polarisations. The 4f electrons of Tm are held in the core, so every transition from or to them is missing, and the real crystal can absorb light below these onsets.", "The remaining notes are on the crystal's structure and ground state.", "Tm is calculated as trivalent, with its 4f electrons held in the core, so their moment and levels are left out. Its PAW file is pslibrary's, regenerated with an added f projector that was set by agreement with VASP.", "The gap in r²SCAN+rVV10 is usually too narrow, but the 4f levels that are left out, above all Pr's and Tb's, can really lie inside a wide gap, and make the real one narrower still.", "With spin–orbit coupling a gap in r²SCAN+rVV10 is usually too narrow, so it needn't be nearer the real one than the gap without.", "The ground state's values with spin–orbit coupling are our DFT code's without it, plus the changes that VASP finds in r²SCAN, since our DFT code can't add it with our PAW files that hold 4f electrons in the core."], "caution": "Some of these results are doubtful; see the notes after them.", "values": {"refractive_index_at_long_wavelengths": 2.14, "electronic_permittivity": 4.57, "refractive_index_at_589_nm": 2.2, "refractive_index_at_589_nm_by_polarisation": {"across c": 2.25, "along c": 2.1}, "birefringence_at_long_wavelengths": 0.129, "birefringence_at_589_nm": 0.146, "abbe_number": 27, "onset_of_direct_absorption_at_1_per_μm_eV": 5.03, "onset_above_band_gap_eV": 0.76, "onset_of_direct_absorption_at_10_per_μm_eV": 5.3, "direct_absorption_at_589_nm_per_μm": 0, "efficiency_of_an_ideal_solar_cell_0.5_μm_thick_by_direct_absorption_percent": 0.0}, "structure": {"origin_choice": 2, "cell": {"a": 3.85, "c": 9.156}, "sites": [["Tm", "2c", 0.25, 0.25, 0.1155], ["O", "2a", 0.75, 0.25, 0], ["I", "2c", 0.25, 0.25, 0.6786]], "relaxed_in": "r²SCAN+rVV10", "starting_structure": "a measured one from the Crystallography Open Database"}, "ground_state": {"method": "r²SCAN+rVV10", "program": "our DFT code", "energy_above_hull_meV_per_atom": 0, "magnetic_order_without_4f_moments": "none"}, "notes_on_the_results": {"notes": ["Every transition is moved up by 0.53 eV, which makes the least direct gap 4.61 eV, as in HSE06. The band gap in HSE06 is 4.27 eV, and without phonons nothing is absorbed between the two.", "The transition across r²SCAN+rVV10's least direct gap, at Γ, is forbidden or nearly so: its Kane energy 2|p|²/m is under 0.01 eV. The first transition at that point whose mean Kane energy is 1 eV or more lies 0.46 eV higher.", "Direct absorption that is under 1 per μm, but can still matter in a thick piece, begins at the least direct gap of 4.61 eV.", "Some polarisation reaches 1 per μm at 5.01 eV, and at 5.31 eV all of them do, a spread of 0.30 eV. By axis, it is first reached at 5.01 eV across c and 5.31 eV along c.", "Up to 12 eV, the mean ε₂, smoothed, has peaks of 6.7 at 6.0 eV, 9.6 at 7.4 eV and 4.8 at 11.5 eV.", "Spin–orbit coupling, which is left out, narrows the least direct gap by an estimated 0.35 eV, and may move the onsets by as much.", "The onsets share the error of HSE06's gap. In our tests on crystals other than halides to which it gave 4 to 6 eV, HSE06 missed 14 measured band gaps by 0.4 eV on average, nearly always too narrow, and 28 edges of absorption by as much, either way.", "The remaining notes are on the crystal's structure and ground state.", "Learned potentials relaxed some other structures of this formula and put them higher, and DFT didn't calculate them, so one may still be lower.", "The ground state's band edges weren't searched for again with spin–orbit coupling, so its gap with that may be too wide."], "on_the_method": {"known_error": "We have no test with 4f electrons held in the core, and in our tests on 54 other crystals with direct gaps over 1.2 eV, it missed the refractive index measured below the gap by 3% on average."}}, "run_times": {"this_property": ["Our DFT code, HSE06 single point with band energies (6 atoms, 36 k-points, bands at 4 k-points): 26 s on 16 vCPUs (AMD EPYC).", "Our DFT code, r²SCAN+rVV10 single point with independent-particle optics, 2 runs (6 atoms, 128 k-points): 11 s (1 k-point for the optics, 24 empty bands) and 60 s (36 empty bands) on 4 vCPUs (AMD EPYC).", "Together these used 12 vCPU-minutes."]}}